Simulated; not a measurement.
{"what": "Decomposition of CpH in the gas", "formula": "C5H6", "abbreviations": {"CpH": "cyclopentadiene, C5H6", "Cp": "cyclopentadienyl, C5H5"}, "about": "The first step by which one uncharged molecule falls into two, in the gas, which competes with atomic layer deposition. Routes of several steps, chains of radicals, reactions between molecules and those on surfaces weren't searched, and any of them can be far faster. The molecule is a precursor, a co-reactant or a possible by-product of a cycle that deposits a conductor, and may never have been made. Formulas show which atoms are joined, and no multiple bonds.", "method": {"program": "The DFT code, in Gaussian basis sets, with all electrons and scalar relativity (X2C), but for the values that are marked as in plane waves.", "search": "The learned potential OrbMol-v2 searched each species' shapes, conformers and spins. It also ranked the breaking of every bond outside a ring, and the usual eliminations, in which an atom or group moves through a ring of up to six to another that then leaves. It sought the saddles of up to six with low products. DFT followed the loss of each ligand from a metal, and what the potential found likeliest of the rest. Retro-ene steps, those that break two bonds of a ring, and most within one alkyl group weren't searched.", "structures": "The lowest few forms of each low spin, and the saddles, were relaxed in PBE0-D3(BJ), which also gave the harmonic vibrations. That used x2c-TZVPPall on C and H, and the energies' basis on other atoms.", "energies": "Single points on those structures, each with a search for lower electronic states, in x2c-TZVPPall (quadruple zeta from K on) with added diffuse functions, and with no counterpoise correction. Open shells are unrestricted, and so is a singlet where that lowers it. Each species has the spin that is lowest in ωB97M-V, which is the main method, and a saddle has the molecule's. ωB97M(2) is a double hybrid, which can fail badly for a partly filled d shell.", "CCSD(T)": "On restricted Hartree–Fock orbitals, in x2c-TZVPPall, plus MP2's change on going to x2c-QZVPPall with added diffuse functions. Hf to Hg instead have cc-pwCVTZ-PP and cc-pwCVQZ-PP, with core potentials. The valence is correlated, with any shells just under it. It isn't extrapolated to a complete basis.", "plane_waves": "Four functionals that are used on metals' surfaces are shown for comparison, and enter no rate. They are PAW single points on the same structures and spins, with 10 Å or more between periodic images, and cutoffs centred on 510 or 570 eV. RPBE has no dispersion, and optB88-vdW is close kin to rev-vdW-DF2, so their agreement shows little.", "thermal_terms": "An ideal gas of rigid rotors with unscaled harmonic vibrations, in one conformer. The entropy of modes under about 100 cm⁻¹ is damped by Grimme's formula. All the methods share these terms, and the spin–orbit shift.", "charges_and_bond_orders": "Intrinsic charges come from the DFT code's own form of intrinsic atomic orbitals, and bond orders are Wiberg–Mayer indices in similar orbitals.", "rates": "A channel with a saddle has transition-state theory's rate, with no tunnelling. One without is a rough ceiling, as no path was calculated: the equilibrium constant, times the rate at which its products would rejoin at every collision of hard spheres 5 Å across. That ceiling and kT/h cap every channel. A barrier to rejoining, a change of spin or the need to line up can make the real rate lower by powers of ten. Each is then slowed to 100 Pa of N2 by Lindemann and Hinshelwood's formula, with strong collisions and harmonic states. They're forward rates alone, and an error of 10 kJ/mol changes one 8-fold at 300 °C. The shared entropies' error can be tenfold too, and isn't in the spread."}, "check_against_measurements": "On 36 measured main-group bond enthalpies (nearly all to H, halogens or alkyls, and none of them to Ga or In), ωB97M-V is off by a mean of 10 kJ/mol (3.1%), and passes the marks that were set beforehand. Against 5 measured rates of silanes' and aluminium alkyls' eliminations at high pressure, the rates were off by a mean factor of 18.1 in ωB97M-V, 19.8 in PBE0-D3(BJ) and 86.0 in r²SCAN-D4. As free-energy barriers, in ωB97M-V, 8 differences between them of over 0.2 eV (0.68 on average) were 29% off, and 100% had the right sign. So ωB97M-V missed our pass mark (tenfold, with differences under 50% off and 85% right in sign). No transition metal's rate was checked, nor the slowing at low pressure.", "searched": {"starts_of_the_molecule": 16, "channels_ranked_by_the_learned_potential": 6, "saddles_sought": 0, "saddles_that_it_found": 0}, "doubts": ["A molecule with a ring or a multiple bond often falls apart fastest by a shift of hydrogen, a retro-ene step or its ring's opening, which the total lacks."], "channels": [{"reaction": "CpH → Cp + H", "how": "a covalent bond breaks", "products_less_the_molecule": {"enthalpy_at_298_K_kJ_per_mol": {"ωB97M-V": 342.1, "PBE0-D3(BJ)": 330.7, "r²SCAN-D4": 325.0, "ωB97M(2)": 345.8, "CCSD(T)": 345.9}, "the_same_in_plane_waves": {"rev-vdW-DF2": 341.6, "r²SCAN+rVV10": 325.2, "optB88-vdW": 337.3, "RPBE": 319.5}}, "ceiling_on_the_forward_rate_at_300_°C": {"log10_per_s_in_100_Pa_of_N2": {"ωB97M-V": -13.9, "PBE0-D3(BJ)": -12.9, "r²SCAN-D4": -12.4, "ωB97M(2)": -14.3, "CCSD(T)": -14.3}, "in_ωB97M-V": {"at_high_pressure": {"log10_per_s": -13.9, "Arrhenius_energy_kJ_per_mol": 343, "log10_of_the_prefactor_per_s": 17.3}, "log10_of_the_share_of_10_Pa_of_this_reactant_that_this_step_alone_would_split_at_equilibrium": -10.2}}}], "these_channels_together": {"conditions": "10 Pa of the vapour in 100 Pa of N2. In ωB97M-V at 300 °C the fastest is CpH → Cp + H, which has only a ceiling. It's for single molecules, with no oligomer counted.", "fastest_of_them_at_300_°C": "the same in every method", "log10_of_the_ceiling_on_the_forward_rate_per_s": {"100 °C": {"ωB97M-V": -30.6, "PBE0-D3(BJ)": -29.1, "r²SCAN-D4": -28.3, "ωB97M(2)": -31.2, "CCSD(T)": -31.2}, "200 °C": {"ωB97M-V": -20.5, "PBE0-D3(BJ)": -19.3, "r²SCAN-D4": -18.7, "ωB97M(2)": -21.0, "CCSD(T)": -21.0}, "300 °C": {"ωB97M-V": -13.9, "PBE0-D3(BJ)": -12.9, "r²SCAN-D4": -12.4, "ωB97M(2)": -14.3, "CCSD(T)": -14.3}, "400 °C": {"ωB97M-V": -9.3, "PBE0-D3(BJ)": -8.4, "r²SCAN-D4": -8.0, "ωB97M(2)": -9.6, "CCSD(T)": -9.6}}, "spread_across_methods_in_powers_of_ten": {"100 °C": 2.9, "200 °C": 2.3, "300 °C": 1.9, "400 °C": 1.6}, "°C_at_which_the_ceiling_on_the_forward_rate_reaches_0.01_per_s": {"ωB97M-V": 655, "PBE0-D3(BJ)": 625, "r²SCAN-D4": 610, "ωB97M(2)": 665, "CCSD(T)": 665}, "°C_at_which_CpH → Cp + H_alone_would_split_1%_of_10_Pa_of_its_reactant_at_equilibrium": {"ωB97M-V": "over 800", "PBE0-D3(BJ)": "over 800", "r²SCAN-D4": "over 800", "ωB97M(2)": "over 800", "CCSD(T)": "over 800"}}, "species": [{"species": "CpH", "spin_in_ωB97M-V": "singlet", "in_PBE0-D3(BJ)": {"bond_lengths_Å": {"C–H": [1.08, 1.1], "C–C": [1.34, 1.46, 1.49]}, "dipole_moment_D": 0.5, "highest_filled_level_eV": -6.36, "orbital_gap_eV": 5.82, "zero_point_energy_kJ_per_mol": 243.7, "entropy_at_298_K_J_per_mol_K": 273, "atoms_Å": "C 0.000 0.000 0.000; H 0.325 -0.948 -0.406; C 0.649 1.281 -0.261; H 1.522 1.412 -0.886; C -0.007 2.250 0.396; H 0.232 3.304 0.401; C -1.150 1.647 1.142; H -2.112 2.072 0.831; H -1.077 1.830 2.221; C -1.049 0.194 0.814; H -1.726 -0.560 1.188"}}, {"species": "Cp", "spin_in_ωB97M-V": "doublet", "in_PBE0-D3(BJ)": {"bond_lengths_Å": {"C–H": [1.08], "C–C": [1.36, 1.37, 1.42, 1.44, 1.47]}, "atoms_Å": "C 0.000 0.000 0.000; H 0.212 0.166 -1.048; C 0.111 0.969 1.029; H 0.420 1.994 0.902; C -0.247 0.355 2.200; H -0.275 0.806 3.182; C -0.596 -1.044 1.906; H -0.916 -1.769 2.640; C -0.442 -1.245 0.572; H -0.614 -2.160 0.027"}}, {"species": "H", "spin_in_ωB97M-V": "doublet"}], "relaxed_again_in_plane_waves": {"method": "From the same search, relaxed in rev-vdW-DF2 with the spin held, and with vibrations by finite differences. Its entropy is harmonic, at 1 bar, with softer modes raised to 50 cm⁻¹.", "species": [{"species": "CpH", "in_rev-vdW-DF2": {"spin": "singlet", "entropy_at_298_K_J_per_mol_K": 275, "wavenumbers_cm⁻¹_(imaginary_as_negative)": "334 508 655 680 797 798 875 911 917 920 950 1001 1076 1078 1096 1221 1278 1346 1366 1496 1582 2925 2946 3104 3115 3133 3139"}}]}, "run_times": ["search over shapes, conformers and spins, with the learned potential OrbMol-v2, 2 runs (10 to 11 atoms): 18 to 21 s each on 4 vCPUs (Intel Xeon).", "rev-vdW-DF2 relaxations and vibrations in plane waves, in the DFT code (11 atoms): 431 s on 8 vCPUs (AMD EPYC).", "single points in four functionals in plane waves, in the DFT code, 4 runs (1 to 11 atoms): 71 to 102 s each on 8 vCPUs (AMD EPYC).", "PBE0-D3(BJ) relaxations and vibrations, in the DFT code, 3 runs (1 to 11 atoms): 3 to 38 s each on 4 vCPUs (AMD EPYC).", "single points in four functionals, with PBE0's charges and bond orders, in the DFT code, 3 runs (1 to 11 atoms): 4 to 40 s each on 4 vCPUs (AMD EPYC).", "survey of the ways to fall apart, with the learned potential OrbMol-v2 (11 atoms): 26 s on 4 vCPUs (AMD EPYC).", "CCSD(T) in a triple-zeta basis, and MP2 in a quadruple-zeta one, in the DFT code, 2 runs (10 to 11 atoms): 31 to 84 s each on 8 vCPUs (AMD EPYC).", "CCSD(T) in a triple-zeta basis, and MP2 in a quadruple-zeta one, in the DFT code (1 atoms): 2 s on 4 vCPUs (AMD EPYC)."]}